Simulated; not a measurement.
{"formula": "Mg3Zr12Ti", "space_group": "P4/mmm", "property": "plasma frequency and Fermi velocity", "method": {"name": "r²SCAN", "program": "The DFT code and BoltzTraP2 26.3.1", "known_error": "In our tests on 28 metals, its plasma frequencies missed the measured ones by 13% in the median and were mostly too high, most of all in the magnets Fe and FeSn, at 1.7 and 2.6 times the measured."}, "notes": ["BoltzTraP2 interpolated the bands from 396 irreducible k-points. The sums over the Fermi surface are at 300 K, without spin–orbit coupling. The plasma frequency is Drude's, unscreened. All electrons are taken to have one mean free path λ, which isn't calculated. Correlations that make electrons heavier are left out."], "structure": {"cell": {"a": 4.478, "c": 17.84}, "sites": [["Mg", "1a", 0, 0, 0], ["Mg", "2g", 0, 0, 0.2508], ["Zr", "1c", 0.5, 0.5, 0], ["Zr", "1d", 0.5, 0.5, 0.5], ["Zr", "2h", 0.5, 0.5, 0.2488], ["Zr", "4i", 0, 0.5, 0.1259], ["Zr", "4i", 0, 0.5, 0.3793], ["Ti", "1b", 0, 0, 0.5]], "relaxed_in": "r²SCAN", "starting_structure": "a calculated one from the Alexandria database"}, "values": {"plasma_frequency_eV": 2.43, "rms_fermi_velocity_1e5_m_per_s": 2.15, "resistivity_times_mean_free_path_1e-16_ohm_m2": 19.3, "lowest_plasma_frequency_eV": 2.07, "highest_plasma_frequency_eV": 2.59, "resistivity_times_mean_free_path_along_best_axis_1e-16_ohm_m2": 16.6, "resistivity_times_mean_free_path_along_worst_axis_1e-16_ohm_m2": 29.1}, "ground_state": {"method": "r²SCAN", "program": "dft", "energy_above_hull_meV_per_atom": 60, "magnetic_order": "none"}, "notes_on_the_results": {"notes": ["The plasma frequency is 2.59 eV in the ab plane and 2.07 along c, with a root mean square of 2.43. On their own k-mesh, these sums have 1.10 states per eV and atom at the Fermi level.", "The resistivity times λ is 16.6 × 10⁻¹⁶ Ω m² in the ab plane and 29.1 along c, with a harmonic mean of 19.3."]}, "run_times": {"this_property": ["r²SCAN single point with band energies, 7 runs (16 atoms, 243 k-points): from 14 s (bands at 40 k-points) to 36 s (bands at 320 k-points) on 16 vCPUs (AMD EPYC), summing to 3.1 min.", "BoltzTraP2, band interpolation and Boltzmann transport, 4 runs (16 atoms, 18 bands): from 3 s (40 irreducible k-points) to 7 s (396 irreducible k-points) on 4 vCPUs (AMD EPYC), summing to 19 s.", "Together these used 51 vCPU-minutes."]}}